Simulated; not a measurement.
{"formula": "PbFePuO5", "space_group": "C2/c", "property": "band gap", "method": {"name": "HSE06, without phonons or spin–orbit coupling", "program": "dft", "known_error": "We have no test on such magnets, and in our tests on four magnetic dioxides of actinides HSE06 missed the measured gap by 0.3 eV on average."}, "notes": ["Whether the gap is direct is judged in the zone of the magnetic cell, which is twice as large as the crystal's primitive cell and folds its bands.", "Spin–orbit coupling, which is left out, may narrow this gap.", "In our tests on 186 insulators with lead, it took 0.3 eV off the gap in the median, and up to 1.4.", "Excitations within a partly filled d shell can absorb light far below this gap.", "The remaining notes are on the crystal's structure and ground state.", "A partly filled 5f shell has several states in r²SCAN, and a calculation can end in one that is up to 0.1 eV per atom above the lowest, with another gap and another ranking of the magnetic orders.", "r²SCAN puts the filled 5f levels of plutonium too high and the empty ones too low, so the real gap may be much wider than r²SCAN's, as it was by 1.5 to 2 eV in our tests of three dioxides.", "r²SCAN+U can choose the wrong magnetic order, or give one to a crystal that really has none."], "caution": "The crystal's structure or ground state is in some doubt; see the notes after the results.", "values": {"band_gap_eV": 2.63, "gap_type": "indirect, but nearly direct", "least_direct_gap_eV": 2.64, "band_gap_with_spin_orbit_eV": null, "sizes_of_the_largest_moments_within_atomic_spheres_μB": {"Fe": 3.79, "Pu": 2.88, "O": 0.17}}, "structure": {"cell": {"a": 7.14, "b": 9.701, "c": 7.85, "beta": 114.03}, "sites": [["Pb", "4e", 0, 0.3292, 0.25], ["Fe", "4e", 0, 0.6846, 0.25], ["Pu", "4a", 0, 0, 0], ["O", "4e", 0, 0.0811, 0.25], ["O", "8f", 0.1064, 0.2044, 0.6129], ["O", "8f", 0.1919, 0.4381, 0.9141]], "relaxed_in": "r²SCAN+U (U = 2.5 eV on Fe)", "starting_structure": "a calculated one from the Alexandria database"}, "ground_state": {"method": "r²SCAN+U", "program": "dft", "energy_above_hull_meV_per_atom": 98, "band_gap_eV": 1.16, "band_gap_with_spin_orbit_eV": 1.16, "magnetic_order": "antiferromagnetic"}, "notes_on_the_results": {"notes": ["HSE06 with spin–orbit coupling isn't set up here for magnets. The change that the coupling makes in r²SCAN+U would leave a gap of 2.63 eV, but what it does to this partly filled shell there needn't hold in HSE06.", "The remaining notes are on the crystal's structure and ground state.", "The ground state's moments on plutonium are the spins alone, without the orbital moments that spin–orbit coupling brings. The real moments on plutonium, and their order, may be quite different, or they may vanish."]}, "run_times": {"this_property": ["HSE06 single point with band energies (32 atoms, 20 k-points, bands at 6 k-points, spin-polarised): 32 min on 32 vCPUs (Intel Xeon).", "PBEsol+U single point, 2 runs (32 atoms, 6 k-points, spin-polarised): 29 to 99 s each on 4 vCPUs (Intel Xeon).", "PBEsol+U search for the lowest filling of the orbitals (32 atoms, 6 k-points, spin-polarised, light settings): 7.7 min on 4 vCPUs (Intel Xeon).", "HSE06 single point with band energies, with its SCF unconverged, 2 runs (32 atoms, 20 k-points, bands at 6 k-points, spin-polarised): 5.6 to 9.9 min each on 32 vCPUs (Intel Xeon).", "Together these used 26 vCPU-hours."]}}